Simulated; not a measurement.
{"material": "amorphous Ti₅₆Ta₁₈Si₁₄Zr₁₂", "family": "amorphous metals", "design": {"base": "Ti", "second": "Ta", "second_percent": 18, "third": "Zr", "third_percent": 12, "fourth": "Si", "fourth_percent": 14}, "nominal_atomic_percent": {"Si": 14.0, "Ta": 18.0, "Ti": 56.0, "Zr": 12.0}, "method": "One cell of this glass, which learned potentials quenched from the melt and DFT then relaxed. One cell's values scatter about the glass's. So fast a quench leaves more disorder than a real glass has, and the composition may really crystallise or unmix. VASP then calculated the cells in r²SCAN at one k-point, without spin. A cell counts as relaxed if no force is over 0.15 eV/Å. For the moduli, our DFT code relaxed the atoms of this cell further, to a tolerance of 0.01 eV/Å, in r²SCAN at one k-point, at VASP's volume and with spin treated as in VASP. Atoms moved by up to 0.49 Å, so the moduli are of a slightly different structure from the other values'. Our DFT code then relaxed the atoms again under each of six strains, at ±1%. A cell gives no moduli if an atom then moves by over 0.15 Å. One k-point is coarse for a metal, so a finer mesh could move the moduli either way. The moduli are Voigt's averages, an upper bound. Neighbours are counted within the mean of their solid-angle shells, and their means are over the atoms. The mean bond length averages each kind of bond's median. The formation energy is from the elements' crystals and molecules, whose runs had their own cutoff and k-meshes, with no correction.", "check_against_measurements": {"summary": "Against measurements on amorphous metals, this method's mean error, and its root-mean-square error in a change, were: density 3% high and 9% (31 cases); Young's modulus 9% low and 17% (58 cases, and 2 with no value). Over amorphous materials of all sorts, they were 1% high and 2% for 50 bond lengths, and 1% high and 13% for 53 coordination numbers. No formation energy or thermal conductivity was compared. Magnetisations were compared almost only for alloys rich in Fe, Co and Ni. The spins start parallel, so a dilute alloy can keep a moment here and really be no ferromagnet, as Co₄₅Y₅₅ did, with 0.12 T. Moduli for which DFT relaxed the atoms under strain, as here, weren't compared with measurements. In those that were, a learned potential proposed how the atoms shift, which relaxes them less fully, and so gives stiffer values. So this record's method is probably further below measured moduli, on average, than that comparison shows.", "properties": {"density": {"bar": "missed, with an error in a change of 9%, against a bar of 5.5% and 80% for predicting no change", "least_change_taken_as_resolved": "10%"}, "Young's modulus": {"bar": "unchecked", "least_change_taken_as_resolved": "22%"}}}, "atoms_in_the_cell": {"Si": 14, "Ta": 18, "Ti": 56, "Zr": 12}, "density_g_per_cm3": 7.013, "youngs_modulus_gpa": 93.562, "mean_coordination": 12.32, "mean_bond_length_angstrom": 2.929, "formation_energy_ev_per_atom": -0.115, "bulk_modulus_gpa": 125.92, "shear_modulus_gpa": 33.994, "failures": [], "structure_from_the_learned_potential": {"cubic_cell_side_angstrom": 12.088, "positions_angstrom": {"Si": [[3.045, 3.044, 5.853], [8.088, 10.626, 5.105], [3.725, 0.291, 3.703], [6.789, 2.535, 1.536], [7.338, 2.295, 5.681], [4.0, 2.902, 9.351], [4.326, 7.765, 4.15], [4.93, 11.703, 7.528], [11.93, 9.129, 3.807], [10.617, 9.08, 5.891], [5.159, 4.456, 5.942], [2.082, 6.879, 0.419], [0.467, 6.234, 7.615], [10.432, 4.565, 7.827]], "Ta": [[8.233, 2.92, 8.082], [0.755, 4.163, 9.187], [1.027, 11.751, 11.786], [2.887, 0.394, 6.115], [5.551, 9.928, 9.44], [10.956, 10.514, 10.415], [4.519, 6.814, 1.698], [9.827, 7.039, 7.3], [5.088, 2.303, 11.657], [2.19, 9.82, 10.132], [7.329, 7.54, 1.796], [0.367, 2.072, 1.208], [4.385, 7.407, 8.861], [11.141, 2.124, 7.816], [1.942, 2.418, 3.619], [5.152, 2.149, 7.162], [7.167, 7.599, 8.176], [8.066, 10.57, 10.286]], "Ti": [[10.252, 3.558, 10.308], [6.413, 9.705, 0.38], [10.834, 11.295, 7.469], [2.066, 4.53, 1.673], [5.134, 2.474, 4.181], [3.11, 4.938, 7.756], [1.89, 2.167, 8.003], [0.936, 11.654, 8.484], [4.545, 3.89, 1.98], [7.368, 0.461, 0.051], [9.482, 8.643, 3.23], [9.174, 5.882, 3.46], [9.284, 8.186, 9.846], [5.769, 0.21, 2.138], [7.547, 3.239, 10.975], [1.823, 6.965, 9.75], [5.879, 12.005, 5.019], [4.272, 9.994, 2.295], [6.36, 9.227, 3.749], [6.661, 7.231, 10.969], [10.252, 0.235, 0.51], [9.455, 0.835, 5.913], [6.114, 5.823, 3.802], [11.446, 10.062, 1.485], [10.837, 1.482, 3.253], [0.617, 3.994, 6.143], [0.055, 8.337, 11.492], [6.204, 1.058, 9.567], [2.244, 2.631, 11.171], [7.825, 3.738, 3.506], [3.147, 9.861, 7.739], [0.986, 10.245, 5.901], [12.043, 8.774, 8.236], [6.617, 5.077, 0.825], [2.186, 9.631, 0.758], [8.018, 7.844, 5.436], [11.544, 7.079, 1.912], [3.346, 0.338, 9.51], [8.502, 5.505, 9.434], [8.04, 1.063, 3.428], [0.176, 1.096, 5.589], [4.533, 11.334, 11.695], [12.025, 1.562, 10.413], [10.524, 11.142, 4.24], [6.05, 9.583, 6.544], [4.118, 8.298, 11.447], [7.75, 5.122, 6.266], [9.355, 8.999, 0.337], [11.134, 6.332, 9.819], [11.701, 4.252, 3.055], [5.298, 6.885, 6.322], [3.657, 10.097, 4.997], [9.957, 3.524, 5.349], [7.401, 0.103, 7.409], [8.264, 10.782, 2.252], [8.748, 9.776, 7.603]], "Zr": [[1.235, 11.521, 3.134], [9.363, 5.926, 0.21], [11.657, 6.642, 4.948], [9.565, 2.992, 1.19], [3.134, 1.084, 1.268], [3.858, 5.178, 11.151], [0.254, 4.854, 11.941], [1.99, 8.007, 3.013], [3.037, 5.284, 4.312], [2.408, 7.588, 6.303], [9.286, 0.843, 9.638], [5.925, 4.729, 8.779]]}}, "structure_relaxed_by_dft": {"cubic_cell_side_angstrom": 12.07, "positions_angstrom": {"Si": [[3.118, 3.047, 5.836], [8.033, 10.644, 5.132], [3.679, 0.353, 3.73], [6.777, 2.537, 1.62], [7.332, 2.324, 5.676], [4.03, 2.915, 9.397], [4.338, 7.703, 4.133], [4.872, 11.71, 7.516], [11.936, 9.103, 3.809], [10.601, 8.995, 5.858], [5.155, 4.462, 5.922], [2.1, 6.901, 0.388], [0.447, 6.233, 7.601], [10.46, 4.555, 7.849]], "Ta": [[8.247, 2.911, 8.112], [0.83, 4.188, 9.191], [0.903, 11.744, 11.789], [2.808, 0.426, 6.136], [5.524, 9.956, 9.411], [10.896, 10.444, 10.271], [4.524, 6.762, 1.671], [9.761, 6.997, 7.27], [5.13, 2.281, 11.702], [2.114, 9.834, 10.136], [7.263, 7.601, 1.776], [0.356, 2.084, 1.184], [4.415, 7.406, 8.837], [11.148, 2.099, 7.831], [1.834, 2.447, 3.669], [5.168, 2.158, 7.189], [7.165, 7.693, 8.148], [8.006, 10.603, 10.26]], "Ti": [[10.261, 3.557, 10.298], [6.385, 9.706, 0.363], [10.831, 11.227, 7.385], [1.971, 4.627, 1.725], [5.183, 2.501, 4.126], [3.167, 4.95, 7.769], [1.904, 2.198, 8.035], [0.885, 11.652, 8.436], [4.373, 3.808, 1.885], [7.404, 0.436, 0.129], [9.515, 8.535, 3.164], [9.215, 5.861, 3.483], [9.174, 8.159, 9.878], [5.702, 0.252, 2.118], [7.552, 3.299, 10.92], [1.881, 7.013, 9.676], [5.827, 12.044, 5.038], [4.212, 10.065, 2.276], [6.265, 9.281, 3.752], [6.64, 7.129, 11.007], [10.149, 0.096, 0.522], [9.418, 0.831, 5.864], [6.179, 5.773, 3.756], [11.431, 10.008, 1.497], [10.756, 1.396, 3.145], [0.709, 3.976, 6.208], [0.04, 8.303, 11.464], [6.198, 1.026, 9.607], [2.286, 2.66, 11.288], [8.023, 3.66, 3.517], [3.113, 9.837, 7.754], [1.019, 10.144, 5.886], [12.041, 8.744, 8.221], [6.598, 5.031, 0.847], [2.163, 9.655, 0.739], [7.977, 7.896, 5.37], [11.587, 7.001, 1.914], [3.265, 0.338, 9.515], [8.508, 5.517, 9.49], [7.992, 0.988, 3.396], [0.045, 1.057, 5.516], [4.559, 11.384, 11.641], [0.057, 1.633, 10.339], [10.445, 11.082, 4.221], [5.983, 9.567, 6.546], [4.143, 8.307, 11.425], [7.75, 5.054, 6.2], [9.315, 8.993, 0.321], [11.116, 6.355, 9.824], [11.603, 4.24, 2.966], [5.365, 6.89, 6.284], [3.637, 10.081, 4.987], [10.15, 3.53, 5.343], [7.376, 0.18, 7.437], [8.246, 10.657, 2.285], [8.746, 9.79, 7.6]], "Zr": [[1.197, 11.509, 3.156], [9.347, 5.951, 0.295], [11.693, 6.578, 4.931], [9.56, 2.948, 1.091], [3.047, 0.99, 1.277], [3.911, 5.172, 11.131], [0.297, 4.853, 11.861], [2.014, 8.007, 2.994], [3.065, 5.28, 4.263], [2.451, 7.573, 6.303], [9.344, 0.829, 9.702], [5.95, 4.729, 8.734]]}}, "run_times": ["tight r²SCAN relaxation in our DFT code, 6 runs (100 atoms): 29 to 133 s each on 16 vCPUs (AMD EPYC).", "r²SCAN relaxations in our DFT code at a strain of each sign, 26 runs (100 atoms): 66 to 206 s each on 16 vCPUs (AMD EPYC, Intel Xeon)."]}